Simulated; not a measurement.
{"material": "amorphous SiO₂/largely crystalline HfO₂ with an oxide layer of 75% Ba and 25% Dy", "family": "dipole layers between amorphous silica and largely crystalline hafnia", "design": {"dopant": "Ba", "codopant": "Dy", "share": 25}, "added_cations_1e14_per_cm2": {"Ba": 5.44, "Dy": 1.81}, "method": "Learned potentials made this structure. NEP89 quenched the two films, and PET-MAD relaxed them, and then, with every mass set to 25 u, melted the middle of the stack at 5000 K, held it at 3200 K for 4.5 ps, cooled it to 1400 K in 9 ps and then to 100 K, and relaxed it. r²SCAN in our DFT code at 500 eV (PAW, Γ point, dipole correction) then relaxed it for up to 12 steps, towards 0.12 eV/Å. Atoms tagged 0 stayed where the potentials put them, and those tagged 2 moved as one body. The undoped stacks' and crystalline oxides' values were calculated beforehand in our DFT code, with the same PAW files. A threshold shift is the vacuum step of a blank, which is the same stack with a layer of HfO₂, less this stack's. The learned potential is poor for open 4f shells, so it melted Y in place of Dy, and only the DFT relaxation tells the two apart. There Dy is trivalent, with its 4f electrons held in the core, so their levels are left out of the gap.", "check_against_measurements": "This method missed its check: for six elements, differences between mean shifts were 0.32 V off, where 0.25 was allowed and predicting no change gives 0.44. That supports a large change's direction, and not its size. The other quantities are unchecked. No measured shift was compared for Ba. Measured with Dy alone, in other stacks: about −0.25 V from a 1 nm cap, of which an unknown share reached the interface (Van Elshocht et al., Journal of Vacuum Science and Technology B 27, 209, 2009).", "limits": "There is no silicon channel, gate metal or fixed charge, and the layer was put at the interface by hand. The potentials have no explicit long-range electrostatics. PET-MAD's energies favour large dipoles more than r²SCAN's do, so it probably exaggerates differences between layers. The slab's free faces can set its gap. The melt's height is fixed by an assumed volume for each oxide, which the added thickness mostly repeats.", "note": "This is one small glass. Its step scatters from glass to glass by 0.6 to 1.2 V, depending on the layer, so only the mean of many is a prediction. A state's shares are as our DFT code divides it among the atoms, and another division would give other shares.", "caution": "Some of these results are doubtful; see the notes after them.", "zero_of_the_shifts": "The blank only adds HfO₂ to HfO₂, which should shift nothing, yet its vacuum step lies 0.26 ± 0.05 V from that of the stack with no layer, for an unknown cause. So the zero of these shifts is unsure by about that much, and those from the blank were mostly more negative than the measured ones.", "threshold_shift_of_all_cells_V": {"mean": -1.202, "standard_error": 0.08, "cells": 128, "mean_from_the_stack_with_no_layer": -0.937}, "r2SCAN": {"vacuum_step_hafnia_less_silica_eV": 1.06, "slab_gap_eV": 3.581, "highest_filled_state_shares": {"Si": 0.0, "O": 0.95, "Hf": 0.04, "Dy": 0.0, "Ba": 0.0}, "lowest_empty_state_shares": {"Si": 0.18, "O": 0.66, "Hf": 0.0, "Dy": 0.01, "Ba": 0.14}, "threshold_shift_V": -2.6, "largest_force_left_eV_per_angstrom": 0.65, "dopants": {"Ba": {"effective_coordination_number": 5.02, "oxygen_bond_angstrom": 2.662, "share_of_its_oxygens_on_Si": 0.52, "share_of_its_oxygens_on_Hf": 0.52}, "Dy": {"effective_coordination_number": 6.35, "oxygen_bond_angstrom": 2.311, "share_of_its_oxygens_on_Si": 0.27, "share_of_its_oxygens_on_Hf": 0.64}}, "Si_O_Si_bridges": 45, "oxygens_on_one_Si": 7, "O_O_bonds": 0}, "structure_from_the_learned_potentials": {"cell_angstrom": [10.5, 10.5, 30.0], "elements": "Si O Si O O O O Si Si Si O Si Si O O O O O Si O O O Si Si O O Si O O Si Si O Si O O O O O Si O O Si O O O O O Si Si O O O O Si Si O O O O O O Si Si O O O O Si O Si O O O Hf Hf O Hf Hf O Hf Hf O O O O O O O O O Hf Hf Hf O O O O O O O Hf Hf Hf Hf O O O O Hf O O O Hf O O Hf O O O O O Hf O O O O O Hf O O O O Hf O Hf Hf Hf Hf O O O O O Hf Dy Ba O O O O O Ba Ba Dy Ba Ba O O Ba O O", "tags": "11111001000011011001110101010110000100111000010100101100000111001011101122211121121121111122211112121112121211111212221211212212111211111211122111111111111111111", "positions_angstrom": [[6.027, 6.001, 9.509], [9.642, 4.454, 14.475], [1.205, 3.57, 10.763], [0.75, 0.044, 12.421], [7.358, 0.115, 10.168], [4.228, 0.771, 6.134], [3.615, 0.023, 8.489], [0.541, 6.495, 10.234], [8.544, 1.323, 6.25], [1.654, 8.799, 6.755], [7.317, 7.693, 6.232], [6.32, 3.353, 6.287], [9.324, 7.762, 12.574], [6.951, 3.194, 10.28], [10.498, 6.438, 8.676], [6.604, 5.715, 10.998], [8.158, 8.819, 12.076], [3.289, 8.769, 6.586], [4.272, 9.977, 7.104], [4.232, 1.575, 12.461], [8.364, 0.951, 12.576], [8.396, 6.533, 13.152], [1.027, 1.058, 5.966], [5.702, 3.154, 9.229], [3.034, 5.487, 8.151], [4.472, 2.47, 10.042], [7.544, 6.204, 6.874], [2.119, 7.033, 10.133], [8.376, 9.32, 8.115], [4.03, 3.004, 11.57], [6.735, 4.153, 11.587], [3.107, 3.1, 7.261], [0.102, 6.146, 7.096], [7.594, 2.522, 5.702], [7.888, 10.376, 5.835], [0.563, 5.045, 11.005], [9.104, 5.886, 6.567], [1.35, 9.315, 8.296], [0.427, 0.753, 11.05], [9.897, 0.146, 9.933], [2.397, 3.121, 11.803], [2.081, 4.222, 7.796], [1.308, 1.248, 7.571], [0.946, 4.78, 6.788], [2.177, 1.953, 5.188], [0.134, 2.38, 11.128], [8.712, 1.345, 7.895], [4.821, 0.381, 13.396], [7.343, 9.203, 6.835], [6.665, 4.953, 6.294], [5.302, 3.806, 12.292], [1.139, 9.95, 5.708], [7.945, 4.035, 12.596], [3.358, 6.005, 9.682], [8.544, 0.18, 9.019], [5.803, 9.532, 7.226], [6.145, 2.661, 7.765], [0.892, 7.412, 6.446], [7.179, 6.339, 8.453], [10.145, 7.429, 11.172], [1.488, 3.566, 9.163], [7.568, 10.341, 11.833], [2.012, 0.276, 8.683], [4.918, 3.121, 5.45], [3.596, 4.95, 10.819], [10.025, 1.533, 5.606], [1.892, 0.644, 10.215], [8.287, 5.035, 13.89], [5.351, 4.687, 8.89], [3.613, 2.255, 5.96], [4.729, 7.029, 9.583], [6.93, 5.155, 14.763], [2.0, 9.736, 22.963], [9.006, 8.065, 24.094], [0.267, 5.628, 22.485], [0.287, 6.463, 20.615], [9.005, 2.713, 21.872], [9.412, 3.058, 18.088], [9.016, 4.638, 22.991], [3.708, 4.939, 19.037], [5.423, 7.803, 20.164], [7.257, 6.82, 24.222], [3.848, 1.082, 17.737], [7.348, 1.232, 21.695], [5.504, 1.672, 23.668], [9.411, 7.164, 18.484], [5.582, 6.334, 18.723], [2.022, 7.004, 18.517], [1.857, 4.378, 19.373], [5.538, 1.227, 19.988], [3.747, 0.337, 23.501], [7.248, 0.336, 23.512], [5.504, 8.073, 24.087], [3.734, 9.005, 20.761], [3.778, 3.732, 21.37], [6.011, 10.165, 12.416], [1.904, 9.82, 18.962], [3.759, 9.259, 24.804], [3.117, 9.642, 16.18], [9.007, 1.668, 23.684], [1.912, 0.768, 16.788], [5.144, 10.174, 16.745], [3.675, 0.346, 19.689], [3.767, 5.631, 22.484], [3.722, 6.382, 20.535], [2.006, 1.672, 23.666], [7.344, 6.389, 20.551], [1.995, 7.166, 22.287], [7.015, 4.795, 19.244], [3.792, 1.211, 21.705], [2.031, 1.612, 20.047], [0.538, 10.22, 15.681], [2.026, 2.73, 21.82], [5.517, 4.645, 22.981], [9.202, 4.507, 19.43], [0.246, 0.334, 23.511], [5.497, 7.165, 22.281], [3.756, 6.818, 24.224], [7.568, 3.601, 17.616], [0.252, 9.254, 24.812], [5.319, 0.761, 14.886], [0.311, 0.401, 19.754], [7.246, 9.258, 24.812], [5.315, 3.768, 19.206], [2.016, 4.642, 22.982], [0.257, 6.814, 24.23], [7.208, 3.776, 21.176], [7.272, 5.629, 22.483], [0.254, 3.659, 21.54], [8.931, 1.841, 19.778], [2.042, 2.196, 15.532], [5.506, 9.738, 22.952], [7.355, 0.407, 19.587], [0.291, 9.012, 20.776], [0.403, 5.641, 18.746], [9.05, 7.974, 20.272], [5.475, 2.567, 21.735], [2.003, 8.068, 24.092], [5.593, 8.373, 15.986], [7.097, 8.989, 20.332], [0.095, 1.159, 21.672], [9.01, 7.162, 22.286], [9.0, 9.732, 22.966], [2.005, 8.013, 20.334], [3.649, 7.464, 16.861], [8.965, 8.987, 16.648], [4.798, 9.111, 18.544], [9.12, 9.802, 19.134], [0.091, 4.386, 17.202], [3.751, 9.648, 13.32], [6.932, 0.311, 17.597], [5.457, 3.32, 16.147], [1.612, 4.768, 15.14], [1.773, 9.058, 14.287], [5.683, 7.197, 13.79], [3.96, 9.376, 10.816], [2.73, 7.151, 14.948], [0.202, 1.399, 17.882], [10.128, 1.833, 14.02], [3.679, 5.156, 17.049], [10.296, 8.157, 13.767]]}, "structure_after_r2SCAN": {"cell_angstrom": [10.5, 10.5, 30.0], "elements": "Si O Si O O O O Si Si Si O Si Si O O O O O Si O O O Si Si O O Si O O Si Si O Si O O O O O Si O O Si O O O O O Si Si O O O O Si Si O O O O O O Si Si O O O O Si O Si O O O Hf Hf O Hf Hf O Hf Hf O O O O O O O O O Hf Hf Hf O O O O O O O Hf Hf Hf Hf O O O O Hf O O O Hf O O Hf O O O O O Hf O O O O O Hf O O O O Hf O Hf Hf Hf Hf O O O O O Hf Dy Ba O O O O O Ba Ba Dy Ba Ba O O Ba O O", "tags": "11111001000011011001110101010110000100111000010100101100000111001011101122211121121121111122211112121112121211111212221211212212111211111211122111111111111111111", "positions_angstrom": [[6.029, 6.038, 9.523], [8.94, 4.539, 15.054], [1.07, 3.61, 10.691], [0.731, 0.239, 12.403], [7.37, 0.127, 10.171], [4.228, 0.771, 6.134], [3.615, 0.023, 8.489], [0.477, 6.536, 10.242], [8.544, 1.323, 6.25], [1.654, 8.799, 6.755], [7.317, 7.693, 6.232], [6.32, 3.353, 6.287], [9.351, 7.843, 12.618], [6.887, 3.25, 10.344], [10.498, 6.438, 8.676], [6.6, 5.768, 11.008], [8.136, 8.908, 12.208], [3.289, 8.769, 6.586], [4.272, 9.977, 7.104], [4.113, 1.671, 12.079], [8.466, 1.051, 12.506], [8.534, 6.576, 13.253], [1.027, 1.058, 5.966], [5.697, 3.208, 9.217], [3.034, 5.487, 8.151], [4.358, 2.619, 9.874], [7.544, 6.204, 6.874], [2.08, 7.01, 10.164], [8.376, 9.32, 8.115], [3.888, 3.204, 11.397], [6.638, 4.224, 11.66], [3.107, 3.1, 7.261], [0.102, 6.146, 7.096], [7.594, 2.522, 5.702], [7.888, 10.376, 5.835], [0.432, 5.075, 10.988], [9.104, 5.886, 6.567], [1.35, 9.315, 8.296], [0.375, 0.821, 10.997], [9.902, 0.101, 9.904], [2.245, 3.193, 11.721], [2.081, 4.222, 7.796], [1.308, 1.248, 7.571], [0.946, 4.78, 6.788], [2.177, 1.953, 5.188], [-0.018, 2.427, 10.952], [8.712, 1.345, 7.895], [4.763, 0.742, 13.228], [7.343, 9.203, 6.835], [6.665, 4.953, 6.294], [5.171, 3.887, 12.245], [1.139, 9.95, 5.708], [7.798, 4.148, 12.761], [3.327, 6.03, 9.669], [8.544, 0.18, 9.019], [5.803, 9.532, 7.226], [6.145, 2.661, 7.765], [0.892, 7.412, 6.446], [7.179, 6.339, 8.453], [10.064, 7.488, 11.144], [1.413, 3.608, 9.118], [7.597, 10.443, 11.855], [2.012, 0.276, 8.683], [4.918, 3.121, 5.45], [3.527, 4.911, 10.757], [10.025, 1.533, 5.606], [1.86, 0.697, 10.191], [7.915, 5.247, 14.04], [5.37, 4.744, 8.86], [3.613, 2.255, 5.96], [4.695, 7.034, 9.623], [6.456, 5.628, 14.542], [1.625, 11.125, 22.596], [8.631, 9.453, 23.726], [-0.108, 7.017, 22.118], [-0.102, 7.825, 20.25], [8.64, 4.083, 21.528], [9.052, 4.314, 17.359], [8.641, 6.027, 22.623], [3.378, 6.007, 18.954], [5.125, 8.992, 19.821], [6.882, 8.208, 23.854], [3.538, 2.059, 17.367], [6.986, 2.588, 21.288], [5.13, 3.061, 23.3], [9.068, 8.432, 18.127], [5.165, 7.387, 18.392], [1.666, 8.238, 18.146], [1.459, 5.662, 19.274], [5.154, 2.373, 19.604], [3.372, 1.726, 23.133], [6.874, 1.725, 23.145], [5.129, 9.462, 23.72], [3.338, 10.332, 20.392], [3.387, 5.096, 21.024], [6.038, 10.401, 12.433], [1.52, 11.124, 18.533], [3.384, 10.648, 24.436], [2.879, 10.44, 15.943], [8.632, 3.057, 23.316], [1.605, 1.592, 16.504], [4.86, 11.059, 16.49], [3.264, 1.625, 19.4], [3.392, 7.02, 22.116], [3.361, 7.694, 20.167], [1.631, 3.061, 23.298], [6.983, 7.702, 20.141], [1.62, 8.554, 21.919], [6.723, 5.977, 18.915], [3.414, 2.599, 21.322], [1.659, 2.921, 19.648], [0.318, 10.977, 15.377], [1.609, 4.122, 21.425], [5.142, 6.034, 22.613], [8.85, 5.734, 18.865], [-0.129, 1.723, 23.143], [5.122, 8.554, 21.914], [3.382, 8.206, 23.857], [7.09, 4.799, 17.305], [-0.123, 10.643, 24.445], [5.17, 1.451, 14.6], [-0.114, 1.773, 19.343], [6.871, 10.646, 24.445], [5.041, 4.865, 19.188], [1.641, 6.031, 22.615], [-0.118, 8.202, 23.863], [6.924, 5.129, 20.867], [6.897, 7.018, 22.116], [-0.154, 5.049, 21.206], [8.598, 3.127, 19.258], [1.823, 3.022, 15.208], [5.131, 11.126, 22.584], [7.028, 1.694, 19.221], [-0.058, 10.384, 20.371], [0.056, 6.872, 18.437], [8.706, 9.294, 19.897], [5.121, 3.881, 21.252], [1.628, 9.457, 23.725], [5.548, 9.278, 15.822], [6.742, 10.281, 19.966], [-0.285, 2.54, 21.281], [8.635, 8.55, 21.918], [8.625, 11.121, 22.599], [1.626, 9.331, 19.928], [3.563, 8.292, 16.781], [8.525, 10.137, 16.337], [4.461, 10.021, 18.197], [8.75, 11.073, 18.732], [-0.089, 5.685, 16.826], [3.749, 9.962, 13.239], [6.522, 1.494, 17.262], [4.99, 4.048, 16.132], [1.488, 5.639, 14.943], [1.682, 9.618, 14.189], [5.482, 7.854, 13.848], [4.019, 9.513, 10.84], [2.891, 7.798, 14.754], [-0.153, 2.584, 17.357], [10.093, 2.476, 13.761], [3.305, 5.988, 16.958], [10.457, 8.235, 13.686]]}, "notes_on_the_results": {"known_limit": "Where our DFT code holds a lanthanide's 4f shell in the core, it uses pslibrary's PAW files with an added f projector. That projector was set by agreement with VASP, so a repeat in VASP isn't wholly independent. "}, "run_times": ["melt and quench of 2 cells with the learned potential PET-MAD, 64 runs (161 atoms): 2,192 to 5,043 s each on 4 vCPUs (AMD EPYC, Intel Xeon).", "r²SCAN relaxation in our DFT code, 128 runs (161 atoms): 113 to 1,314 s each on 16 vCPUs (AMD EPYC, Intel Xeon).", "HSE06 single point in our DFT code, 4 runs (161 atoms): 537 to 1,134 s each on 16 vCPUs (AMD EPYC, Intel Xeon)."]}